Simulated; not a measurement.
{"formula": "Rb4SeS", "space_group": "R-3m", "property": "Bader charges", "method": {"name": "r²SCAN+rVV10, with Bader's analysis of the density", "program": "our DFT code", "known_error": "In our tests on over 100 crystals, our DFT code's and VASP's mean charges of an element differed by 0.01 e in the median, and by about 0.3 e at most, in perchlorates, where our DFT code's match a calculation with all the electrons."}, "notes": ["A Bader charge is not an oxidation state: in a salt it's usually smaller, and in an alloy it also counts how the atoms share the space.", "Our own script averages the atoms' charges, and gives any maximum of the density on a bond between two like atoms of a non-metal or metalloid to those atoms.", "The remaining notes are on the crystal's structure and ground state.", "The gap in r²SCAN+rVV10 is typically 20 to 30% too narrow, by our tests."], "structure": {"cell": {"a": 5.545, "c": 27.178}, "sites": [["Rb", "6c", 0, 0, 0.1274], ["Rb", "6c", 0, 0, 0.3775], ["Se", "3a", 0, 0, 0], ["S", "3b", 0, 0, 0.5]], "relaxed_in": "r²SCAN+rVV10", "starting_structure": "a calculated one from the Alexandria database"}, "values": {"mean_charges_e": {"Rb": 0.76, "Se": -1.51, "S": -1.54}, "mean_basin_volumes_Å3": {"Rb": 31.1, "Se": 52.3, "S": 46.6}}, "ground_state": {"method": "r²SCAN+rVV10", "program": "our DFT code", "energy_above_hull_meV_per_atom": 4, "magnetic_order": "none"}, "notes_on_the_results": {"notes": ["The basins leave out 7% of the cell, where the density is under 0.001 electrons per bohr³."]}, "run_times": {"this_property": ["Our DFT code, r²SCAN+rVV10 single point with Bader charges (6 atoms, 196 k-points): 15 s on 4 vCPUs (Intel Xeon)."]}}